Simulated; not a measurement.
{"formula": "MoGeSi", "space_group": "P4/nmm", "property": "relaxed structure and formation energy", "method": {"name": "r²SCAN", "program": "dft", "known_error": "On alloys and other crystals with few anions or none in our tests, it missed measured formation enthalpies by 0.05 eV per atom and volumes by 1.5% on average. Its competing phases and elements may have used one too. Put on one zero, their energies agreed within 0.13 meV per atom in nine of ten, but about one magnetic run in fifty ended in another state."}, "notes": ["A learned potential took the relaxation's first steps, and DFT finished it. No distortion of lower symmetry was looked for, except any that an order of spins or orbitals brings, so the crystal may be unstable against one.", "The hull is built from a list of measured and predicted phases of these elements, in the same method. Most of those were relaxed by a learned potential and then loosely by DFT, which in a few left the potential's cell as it was.", "In our tests the cohesive energies of 22 transition metals missed by 0.4 eV per atom on average, and a compound carries its elements' errors in proportion.", "The states at the Fermi level are averaged over about 0.1 eV.", "The formation energy is relative to bcc Mo, diamond Ge and diamond Si.", "Our list of phases has no other structure of this formula, so none was compared."], "values": {"formation_energy_eV_per_atom": -0.314, "energy_above_hull_meV_per_atom": 0, "cohesive_energy_eV_per_atom": 5.04, "band_gap_eV": 0.0, "states_at_fermi_level_per_eV_per_atom": 0.12, "unenhanced_sommerfeld_coefficient_mJ_per_K2_per_mol_of_atoms": 0.27, "density_g_per_cm3": 7.26, "volume_Å3_per_atom": 14.99, "magnetic_order": "none", "dimensions_of_bonding": 3, "is_polar": false, "nearest_neighbours_Å": {"Si–Si": 2.42, "Mo–Si": 2.55, "Mo–Ge": 2.68}, "neighbours": {"Mo": "4 Si at 2.55 Å and 5 Ge (4 at 2.68 and 1 at 2.75 Å)", "Ge": "5 Mo (4 at 2.68 and 1 at 2.75 Å) and 4 Ge at 2.90 Å", "Si": "4 Si at 2.42 Å and 4 Mo at 2.55 Å"}, "shortest_distances_of_other_pairs_Å": {"Mo–Mo": 3.42, "Ge–Si": 3.49}, "lowest_mixture_of_other_formulas": [{"formula": "MoGe2", "space_group": "Pnma", "share_of_atoms": 0.5, "formation_energy_eV_per_atom": -0.144, "structure_is_from": "the Materials Project"}, {"formula": "MoSi2", "space_group": "I4/mmm", "share_of_atoms": 0.5, "formation_energy_eV_per_atom": -0.471, "structure_is_from": "the Materials Project"}], "energy_above_that_mixture_meV_per_atom": -6}, "structure": {"origin_choice": 2, "cell": {"a": 3.421, "c": 7.686}, "sites": [["Mo", "2c", 0.25, 0.25, 0.2456], ["Ge", "2c", 0.25, 0.25, 0.6038], ["Si", "2a", 0.75, 0.25, 0]], "relaxed_in": "r²SCAN", "before_relaxation": {"source": "a calculated one from the Alexandria database", "space_group": "P4/nmm", "origin_choice": 2, "cell": {"a": 3.438, "c": 7.734}, "sites": [["Mo", "2c", 0.25, 0.25, 0.2451], ["Ge", "2c", 0.25, 0.25, 0.6039], ["Si", "2a", 0.75, 0.25, 0]]}}, "notes_on_the_results": {"notes": ["The relaxed crystal is itself among the listed phases, one from Alexandria.", "No lower state came from starting with parallel spins.", "Its electrons could fill whole bands, but these overlap the next by at least 1.02 eV."]}, "run_times": {"relaxation_and_ground_state": ["The learned potential PET-MAD, first guess at the structure, which DFT may not use (6 atoms): 10 s on 4 vCPUs (Intel Xeon).", "r²SCAN single point, 5 runs (6 atoms): from 3 s (384 k-points, light settings) to 6 s (384 k-points, spin-polarised, light settings) on 4 vCPUs, summing to 23 s.", "r²SCAN relaxation (6 atoms, 432 k-points, 6 steps): 7 s on 4 vCPUs (Intel Xeon 6975P-C).", "r²SCAN single point with band energies (6 atoms, 486 k-points, bands at 234 k-points): 10 s on 4 vCPUs (Intel Xeon 6975P-C).", "Together these used 3.3 vCPU-minutes."]}}